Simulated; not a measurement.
{"formula": "NiPd8Pt2", "space_group": "C2/m", "property": "magnetic ground state among collinear orders", "method": {"name": "r²SCAN", "program": "dft", "known_error": "On metals of V to Ni other than oxides and halides in our tests, it told rightly whether a magnet has a net moment or is an antiferromagnet in 82 of 96, made strong magnets' net moments 14% too large on average, and gave moments to 13 of 22 that have no magnetic order. Its competing phases and elements may have used any of our builds. Put on one zero, their energies agreed within 0.13 meV per atom in nine of ten, but about one magnetic run in fifty ended in another state."}, "notes": ["The moments are spins alone, and a site's is that within a sphere whose radius is about 0.4 of its atom's shortest bond.", "A label such as Pd1 counts that element's sites, in the structure's order.", "The values with spin–orbit coupling rest on a further run, with no atom moved and the spins started along c. All the others leave it out.", "Moments that are too large can reverse the polarisation's sign, as they do in iron.", "In our tests r²SCAN made most magnetic metals' net moments too large, a few by over half. A weak moment can be several times too large, and even a large one may not be real."], "caution": "Some of these results are doubtful; see the notes after them.", "values": {"magnetic_order": "ferromagnetic", "kind_of_order_is_decided_in_this_method": true, "net_moment_μB_per_formula_unit": 4.31, "magnetisation_T": 0.31, "site_moments_μB": {"Ni": 1.29, "Pd1": 0.35, "Pd2": 0.27, "Pd3": 0.31, "Pd4": 0.36, "Pt": 0.33}, "spin_polarisation_at_fermi_level_percent": -47, "with_spin_orbit": {"sizes_of_spin_moments_μB": {"Ni": 1.28, "Pd": 0.27, "Pt": 0.27}, "net_spin_moment_μB_per_formula_unit": 3.81}, "without_it_on_the_same_k_points": {"sizes_of_spin_moments_μB": {"Ni": 1.28, "Pd": 0.32, "Pt": 0.32}, "net_spin_moment_μB_per_formula_unit": 4.28}, "list_of_orders": [{"order": "parallel spins", "energy_meV_per_magnetic_atom": 0}, {"order": "spins opposed in none of the Ni–Ni pairs at 3.89 Å, none at 6.13 Å and 1/4 at 7.27 Å", "energy_meV_per_magnetic_atom": 33}, {"order": "spins opposed in none of the Ni–Ni pairs at 3.89 Å, none at 6.13 Å and half at 7.27 Å", "energy_meV_per_magnetic_atom": 60}, {"order": "spins opposed in none of the Ni–Ni pairs at 3.89 Å, all at 6.13 Å and half at 7.27 Å", "energy_meV_per_magnetic_atom": 64}, {"order": "spins opposed in all of the Ni–Ni pairs at 3.89 Å, all at 6.13 Å and 1/4 at 7.27 Å", "energy_meV_per_magnetic_atom": 76}]}, "structure": {"cell": {"a": 14.063, "b": 3.897, "c": 6.111, "beta": 104.84}, "sites": [["Ni", "2a", 0, 0, 0], ["Pd", "4i", 0.0887, 0, 0.4432], ["Pd", "4i", 0.18, 0, 0.9081], ["Pd", "4i", 0.3658, 0, 0.823], ["Pd", "4i", 0.4561, 0, 0.268], ["Pt", "4i", 0.2748, 0, 0.3666]], "relaxed_in": "r²SCAN", "starting_structure": "a calculated one from the Alexandria database"}, "ground_state": {"method": "r²SCAN", "program": "dft", "energy_above_hull_meV_per_atom": 28}, "notes_on_the_results": {"notes": ["By their coarse meshes of k-points, the list's energies can be several meV off.", "The polarisation is averaged over about 0.1 eV, and is negative since it favours the minority spin.", "This is the lowest state found from nine collinear starts. The list's distances and energies, per Ni, are from rougher runs with fewer k-points, on the structure relaxed from parallel spins. With the two compared states relaxed and with the full k-points, the best other state of short period (spins opposed in none of the pairs at 3.89 Å, none at 6.13 Å and half at 7.27 Å) lies 57 meV per Ni higher. Most of the moment lies outside the spheres of the atoms that count as magnetic, so these energies aren't couplings between those atoms' spins. An order that turns over less often, as with two layers up and two down, or unevenly, as with one spin in four, lies closer to parallel spins, at +33 meV per Ni in the rougher runs, but isn't counted as the best other state. The list leaves out further states, from +64 up."]}}